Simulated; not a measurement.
{"formula": "AgScTe3", "space_group": "P2_1/m", "property": "optical response and colour of a metal", "method": {"name": "r²SCAN+rVV10", "program": "dft", "known_error": "In our tests on 21 metals, its reflectance near 633 nm missed the measured one by 4 percentage points in the median, but by 19 to 28 in copper, TiN and AuAl₂, and in an earlier test by 38 in VN."}, "notes": ["The spectrum is that of independent particles, without local fields or spin–orbit coupling. The free electrons' damping isn't calculated, but taken as 0.1 eV. The transitions between bands are smeared by 0.1 eV, and their lifetimes, which would smooth peaks and dips, are left out.", "A reflectance is a flat surface's at normal incidence, and the colour is that of its mirror reflection in daylight. They and ε are means over polarisations. The film is free-standing and has that mean ε, and the sunlight is AM1.5G. The sphere is far smaller than the wavelength, and a value for a range is a mean over photon energy.", "r²SCAN+rVV10 puts the filled d bands of Ag too high, so any transitions from them begin too low, in a true metal by some tenths of an eV.", "The remaining notes are on the crystal's structure and ground state.", "r²SCAN+rVV10 puts Cu's and Ag's filled d levels too high, so such a compound's gap is typically 0.6 to 1.1 eV too narrow, and can close."], "caution": "Some of these results are doubtful; see the notes after them.", "values": {"unscreened_plasma_energy_of_free_electrons_eV": null, "polarisation_of_plasmon_and_onset": "none, as they are those of the mean ε", "lowest_plasmon_eV": null, "interband_onset_eV": 0.52, "reflectance_percent": {"450 nm": 44, "550 nm": 42, "633 nm": 39, "650 nm": 38}, "permittivity_at_633_nm": {"ε1": 15, "ε2": 8.8}, "interband_ε2": {"0.5 eV": 0.9, "0.75 eV": 4.0, "1 eV": 6.3, "1.25 eV": 5.9, "1.5 eV": 7.5, "2 eV": 9.3, "3 eV": 14, "5 eV": 6.0}, "colour_CIELAB": {"L*": 71, "a*": -2, "b*": -2, "C*": 3}, "sunlight_absorbed_by_an_opaque_piece_percent": 61, "daylight_through_a_10_nm_film_percent": 30, "width_of_hyperbolic_range_eV": 0.0, "absorption_of_a_small_sphere_in_water_um2_per_um3": {"400 to 700 nm": 8.9, "700 to 1350 nm": 2.3}, "mean_interband_ε2_from_800_to_2500_nm": 5.2}, "structure": {"cell": {"a": 7.643, "b": 4.105, "c": 9.358, "beta": 99.44}, "sites": [["Ag", "2e", 0.1893, 0.25, 0.2566], ["Sc", "2e", 0.6085, 0.25, 0.208], ["Te", "2e", 0.098, 0.25, 0.7469], ["Te", "2e", 0.3344, 0.25, 0.5501], ["Te", "2e", 0.6634, 0.25, 0.9039]], "relaxed_in": "r²SCAN+rVV10", "starting_structure": "a calculated one from the Alexandria database"}, "ground_state": {"method": "r²SCAN+rVV10", "program": "dft", "energy_above_hull_meV_per_atom": 101, "magnetic_order": "none"}, "notes_on_the_results": {"notes": ["In this method it is a semimetal, whose few free carriers depend on how the Fermi level is smeared. Their plasma energy comes out about 0.8 eV (1.1 along b, 0.8 at 8° from a and 0.2 nearly perpendicular to the ab plane), which is too rough to count as a value, and the plasmon gets none either.", "Up to 8 eV, the mean ε₂ of the transitions between bands has a local peak of 16 at 2.6 eV. It first reaches 1 at 0.52 eV.", "At 633 nm, depending on the polarisation, the reflectance runs from 36 to 44%, a contrast of 8 points.", "The absorption of a small sphere of it in water has no strong, clear peak between 0.5 and 5 eV, but rises to 64 μm² per μm³ by 5 eV. The sphere's plasmon needs ε₁ near −3.5 and a small ε₂.", "From 3.24 eV to 6.94 eV, ε₁ is negative for one polarisation and positive for another. But to count as hyperbolic it has to be larger in size than ε₂ in both, and no such range is 0.05 eV wide. Within that stretch it comes nearest at 4.25 eV, where ε is −4.8 + 11i at 33° from a and 3.1 + 6.7i at 42° from c."]}, "run_times": {"this_property": ["r²SCAN+rVV10 single point with independent-particle optics (10 atoms, 210 k-points, 105-point k-mesh for the optics, 168 bands, k·p interpolation between the k-points): 62 s on 16 vCPUs (Intel Xeon)."]}}